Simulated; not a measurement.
{"formula": "C12H14AgN3O3S", "space_group": "Pc", "property": "electric field gradients and quadrupole couplings", "method": {"name": "r²SCAN+rVV10", "program": "dft", "known_error": "In our tests on 74 crystals, 83 quadrupole couplings of various elements lay typically 10% from the measured ones, and within 25% four times in five, though small ones can be far off."}, "notes": ["The gradients are for atoms at rest. Vzz is the tensor's principal value of largest size. A coupling is the size of eQVzz/h, for the isotope's tabulated quadrupole moment Q (Stone, IAEA, INDC(NDS)-0833, 2021). A site's number counts its element's sites in the structure's order.", "Our tests had no ²H, and no ¹⁴N in a molecule. Where water or a CH₃, NH₃ or NH₄ group turns, a measured coupling is an average, and can be far smaller.", "The remaining notes are on the crystal's structure and ground state.", "r²SCAN+rVV10 puts Cu's and Ag's filled d levels too high, so such a compound's gap is typically 0.6 to 1.1 eV too narrow, and can close."], "caution": "Some of these results are doubtful; see the notes after them.", "structure": {"cell": {"a": 8.451, "b": 7.373, "c": 12.483, "beta": 124.88}, "sites": [["Ag", "2a", -0.0013, 0.0388, 0.0011], ["C", "2a", 0.268, 0.3189, 0.6356], ["C", "2a", 0.3046, 0.1721, 0.9394], ["C", "2a", 0.346, 0.3579, 0.9612], ["C", "2a", 0.3846, 0.1547, 0.7037], ["C", "2a", 0.3957, 0.1531, 0.2375], ["C", "2a", 0.4572, 0.0472, 1.0005], ["C", "2a", 0.5351, 0.417, 0.0371], ["C", "2a", 0.5844, 0.1594, 0.7919], ["C", "2a", 0.596, 0.1488, 0.3241], ["C", "2a", 0.6463, 0.1076, 0.0771], ["C", "2a", 0.6865, 0.2928, 0.0938], ["C", "2a", 0.7122, 0.3141, 0.3899], ["O", "2a", 0.0462, 0.2627, 0.2922], ["O", "2a", 0.9177, 0.436, 0.7027], ["O", "2a", 0.9773, 0.3496, 0.0809], ["N", "2a", 0.1142, 0.1146, 0.8634], ["N", "2a", 0.2915, 0.0042, 0.1785], ["N", "2a", 0.6883, 0.0106, 0.8516], ["H", "2a", 0.0229, 0.2114, 0.7998], ["H", "2a", 0.0921, -0.0116, 0.8235], ["H", "2a", 0.1883, 0.3028, 0.5296], ["H", "2a", 0.2282, 0.4544, 0.9167], ["H", "2a", 0.1618, 0.3414, 0.6578], ["H", "2a", 0.3584, 0.4391, 0.6636], ["H", "2a", 0.3154, 0.2782, 0.2157], ["H", "2a", 0.425, 0.0969, 0.4856], ["H", "2a", 0.5675, 0.4393, 0.553], ["H", "2a", 0.6633, 0.286, 0.8165], ["H", "2a", 0.6202, 0.4328, 0.3638], ["H", "2a", 0.8137, 0.3383, 0.3636], ["H", "2a", 0.7636, 0.01, 0.1224], ["H", "2a", 0.7973, 0.2992, 0.4961], ["S", "2a", 0.9254, 0.373, 0.1742]], "relaxed_in": "r²SCAN+rVV10", "starting_structure": "a measured one from the Crystallography Open Database"}, "values": {"sites": {"Ag": {"Vzz_1e21_V_per_m2": -15.5, "asymmetry": 0.31}, "C1": {"Vzz_1e21_V_per_m2": 1.02, "asymmetry": 0.23}, "C2": {"Vzz_1e21_V_per_m2": -2.89, "asymmetry": 0.84}, "C3": {"Vzz_1e21_V_per_m2": 2.36, "asymmetry": 0.23}, "C4": {"Vzz_1e21_V_per_m2": 2.94, "asymmetry": 0.77}, "C5": {"Vzz_1e21_V_per_m2": 2.88, "asymmetry": 0.83}, "C6": {"Vzz_1e21_V_per_m2": 1.74, "asymmetry": 0.3}, "C7": {"Vzz_1e21_V_per_m2": 3.03, "asymmetry": 0.16}, "C8": {"Vzz_1e21_V_per_m2": 2.59, "asymmetry": 0.83}, "C9": {"Vzz_1e21_V_per_m2": 2.9, "asymmetry": 0.79}, "C10": {"Vzz_1e21_V_per_m2": 2.78, "asymmetry": 0.12}, "C11": {"Vzz_1e21_V_per_m2": -1.62, "asymmetry": 0.3}, "C12": {"Vzz_1e21_V_per_m2": 1.01, "asymmetry": 0.12}, "O1": {"Vzz_1e21_V_per_m2": 12.3, "asymmetry": 0.14, "isotope": "17O", "quadrupole_coupling_size_MHz": 7.62, "highest_NQR_line_MHz": 2.28}, "O2": {"Vzz_1e21_V_per_m2": 12.5, "asymmetry": 0.12, "isotope": "17O", "quadrupole_coupling_size_MHz": 7.77, "highest_NQR_line_MHz": 2.32}, "O3": {"Vzz_1e21_V_per_m2": 12.4, "asymmetry": 0.12, "isotope": "17O", "quadrupole_coupling_size_MHz": 7.69, "highest_NQR_line_MHz": 2.3}, "N1": {"Vzz_1e21_V_per_m2": -6.35, "asymmetry": 0.46, "Vzz_axis": "at 74° to the line to its nearest atom, an H", "isotope": "14N", "quadrupole_coupling_size_MHz": 3.14, "highest_NQR_line_MHz": 2.72}, "N2": {"Vzz_1e21_V_per_m2": -7.12, "asymmetry": 0.36, "Vzz_axis": "at 58° to its shortest bond (to C)", "isotope": "14N", "quadrupole_coupling_size_MHz": 3.52, "highest_NQR_line_MHz": 2.95}, "N3": {"Vzz_1e21_V_per_m2": -6.89, "asymmetry": 0.35, "Vzz_axis": "at 59° to its shortest bond (to C)", "isotope": "14N", "quadrupole_coupling_size_MHz": 3.41, "highest_NQR_line_MHz": 2.85}, "H1": {"Vzz_1e21_V_per_m2": 3.28, "asymmetry": 0.16, "isotope": "2H", "quadrupole_coupling_size_MHz": 0.227, "highest_NQR_line_MHz": 0.179}, "H2": {"Vzz_1e21_V_per_m2": 3.11, "asymmetry": 0.17, "isotope": "2H", "quadrupole_coupling_size_MHz": 0.215, "highest_NQR_line_MHz": 0.171}, "H3": {"Vzz_1e21_V_per_m2": 2.65, "asymmetry": 0.04, "isotope": "2H", "quadrupole_coupling_size_MHz": 0.183, "highest_NQR_line_MHz": 0.139}, "H4": {"Vzz_1e21_V_per_m2": 2.8, "asymmetry": 0.07, "isotope": "2H", "quadrupole_coupling_size_MHz": 0.194, "highest_NQR_line_MHz": 0.149}, "H5": {"Vzz_1e21_V_per_m2": 2.7, "asymmetry": 0.02, "isotope": "2H", "quadrupole_coupling_size_MHz": 0.187, "highest_NQR_line_MHz": 0.141}, "H6": {"Vzz_1e21_V_per_m2": 2.85, "asymmetry": 0.04, "isotope": "2H", "quadrupole_coupling_size_MHz": 0.197, "highest_NQR_line_MHz": 0.15}, "H7": {"Vzz_1e21_V_per_m2": 2.74, "asymmetry": 0.08, "isotope": "2H", "quadrupole_coupling_size_MHz": 0.189, "highest_NQR_line_MHz": 0.146}, "H8": {"Vzz_1e21_V_per_m2": 2.87, "asymmetry": 0.08, "isotope": "2H", "quadrupole_coupling_size_MHz": 0.198, "highest_NQR_line_MHz": 0.153}, "H9": {"Vzz_1e21_V_per_m2": 2.89, "asymmetry": 0.04, "isotope": "2H", "quadrupole_coupling_size_MHz": 0.2, "highest_NQR_line_MHz": 0.152}, "H10": {"Vzz_1e21_V_per_m2": 2.77, "asymmetry": 0.09, "isotope": "2H", "quadrupole_coupling_size_MHz": 0.192, "highest_NQR_line_MHz": 0.148}, "H11": {"Vzz_1e21_V_per_m2": 2.84, "asymmetry": 0.04, "isotope": "2H", "quadrupole_coupling_size_MHz": 0.197, "highest_NQR_line_MHz": 0.149}, "H12": {"Vzz_1e21_V_per_m2": 2.71, "asymmetry": 0.03, "isotope": "2H", "quadrupole_coupling_size_MHz": 0.188, "highest_NQR_line_MHz": 0.142}, "H13": {"Vzz_1e21_V_per_m2": 2.88, "asymmetry": 0.06, "isotope": "2H", "quadrupole_coupling_size_MHz": 0.199, "highest_NQR_line_MHz": 0.152}, "H14": {"Vzz_1e21_V_per_m2": 2.68, "asymmetry": 0.03, "isotope": "2H", "quadrupole_coupling_size_MHz": 0.185, "highest_NQR_line_MHz": 0.14}, "S": {"Vzz_1e21_V_per_m2": -0.79, "asymmetry": 0.27, "isotope": "33S", "quadrupole_coupling_size_MHz": 1.32, "highest_NQR_line_MHz": 0.668}}}, "ground_state": {"method": "r²SCAN+rVV10", "program": "dft", "energy_above_hull_meV_per_atom": 204, "magnetic_order": "none"}, "notes_on_the_results": {"notes": ["By Löwdin's projections, N1's p orbital along the axis of Vzz holds 1.68 electrons, and the two across it 1.29 each on average; N2's p orbital along the axis of Vzz holds 1.56 electrons, and the two across it 1.18 each on average; N3's p orbital along the axis of Vzz holds 1.56 electrons, and the two across it 1.18 each on average. These counts move charge from anions to cations, so they compare only between sites with like neighbours, and to about 0.03 electron. In our tests such counts followed large changes of a gradient, but not always those of about 10%.", "Where the asymmetry is near 1, Vzz's sign and axis say little.", "The remaining notes are on the crystal's structure and ground state.", "Its volume ends 6% smaller than in the measured structure from which it began. The calculation leaves out thermal and zero-point expansion."]}, "run_times": {"this_property": ["r²SCAN+rVV10 single point with electric field gradients (68 atoms, 75 k-points): 36 s on 16 vCPUs (AMD EPYC).", "r²SCAN+rVV10 single point (68 atoms, 75 k-points): 52 s on 16 vCPUs (AMD EPYC).", "Together these used 23 vCPU-minutes."]}}